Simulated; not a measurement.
{"series": "The cleavage of AlB2-type HfB2", "what_changes": "the plane", "about": "These values are gathered from the members' own records, and the series may have further members that aren't given here. A pair of members is compared in the methods that have both. The methods disagree on it if two put it in opposite orders, each by more than any stated margin, and it's otherwise too close to tell if one is within that margin. Signs are counted likewise. A percentage is null where the mean size is within the margin. Agreement between methods doesn't show that they're right.", "quantities": [{"quantity": "the lowest relaxed work of separation, in J/m²", "methods_and_checks": ["The work of separation is the energy to part the crystal at a cut, per unit area, and so is the sum of the two new faces' energies. The rigid one moves the two sides apart with no atom relaxed, and the traction is its slope with the opening. r²SCAN relaxed a member in VASP 6.6.1 (a patched build), and any other functional is a single point on its structures, strained to its own lattice but for HSE06 and r²SCAN+rVV10. The main method missed its check against published measurements, most of them taken from abstracts or at second hand: Griffith's toughness was off by 64% (1.3 MPa√m) at the median of 12 measured planes of metallic crystals, and too low in 9, as plastic flow adds to the real one, and the order was right in 60% of the pairs whose measurements differ by over 30%. The plane of lowest toughness was one that is seen to cleave most readily in 36 of 47 crystals."], "members": [{"member": "(0 0 0 1)", "note": "From either of two starts, a single point for PBEsol's value kept under half the moments of the state that it repeats, so it may be another magnetic state's. From either of two starts, a single point for RPBE's value kept under half the moments of the state that it repeats, so it may be another magnetic state's. r²SCAN gave the host's atoms at the faces moments of up to 0.52 μB, though the crystal isn't a magnet. It tends to overstate metals' magnetism.", "r2SCAN": 8.26, "PBEsol": 8.45, "RPBE": 7.29, "r2SCAN+rVV10": 8.85}, {"member": "(1 0 -1 0)", "note": "From either of two starts, a single point for PBEsol's value kept under half the moments of the state that it repeats, so it may be another magnetic state's. r²SCAN gave the host's atoms at the faces moments of up to 0.37 μB, though the crystal isn't a magnet. It tends to overstate metals' magnetism.", "r2SCAN": 7.56, "PBEsol": 8.1, "RPBE": 6.75, "r2SCAN+rVV10": 8.18}, {"member": "(1 0 -1 1)", "r2SCAN": 6.13, "PBEsol": 6.56, "RPBE": 5.42, "r2SCAN+rVV10": 6.73}, {"member": "(1 1 -2 0)", "note": "From either of two starts, a single point for PBEsol's value kept under half the moments of the state that it repeats, so it may be another magnetic state's. From either of two starts, a single point for RPBE's value kept under half the moments of the state that it repeats, so it may be another magnetic state's. r²SCAN gave the host's atoms at the faces moments of up to 0.15 μB, though the crystal isn't a magnet. It tends to overstate metals' magnetism.", "r2SCAN": 7.24, "PBEsol": 7.69, "RPBE": 6.44, "r2SCAN+rVV10": 7.86}], "agreement": {"margin": 0.03, "all methods": {"on_each_member's_sign": {"agree": 4, "disagree": 0}, "on_each_pair's_order": {"agree": 6, "disagree": 0}}, "PBEsol against r2SCAN": {"on_each_member's_sign": {"agree": 4, "disagree": 0}, "on_each_pair's_order": {"agree": 6, "disagree": 0}, "mean_difference": 0.402, "mean_absolute_difference_as_percent_of_the_mean_size": 5.5, "mean_absolute_difference_in_changes_between_members_as_percent_of_their_mean_size": 15.9}, "RPBE against r2SCAN": {"on_each_member's_sign": {"agree": 4, "disagree": 0}, "on_each_pair's_order": {"agree": 6, "disagree": 0}, "mean_difference": -0.822, "mean_absolute_difference_as_percent_of_the_mean_size": 11.3, "mean_absolute_difference_in_changes_between_members_as_percent_of_their_mean_size": 11.8}, "r2SCAN+rVV10 against r2SCAN": {"on_each_member's_sign": {"agree": 4, "disagree": 0}, "on_each_pair's_order": {"agree": 6, "disagree": 0}, "mean_difference": 0.608, "mean_absolute_difference_as_percent_of_the_mean_size": 8.3, "mean_absolute_difference_in_changes_between_members_as_percent_of_their_mean_size": 1.6}}}, {"quantity": "the rigid work of separation, in J/m²", "methods_and_checks": ["The work of separation is the energy to part the crystal at a cut, per unit area, and so is the sum of the two new faces' energies. The rigid one moves the two sides apart with no atom relaxed, and the traction is its slope with the opening. r²SCAN relaxed a member in VASP 6.6.1 (a patched build), and any other functional is a single point on its structures, strained to its own lattice but for HSE06 and r²SCAN+rVV10. The main method missed its check against published measurements, most of them taken from abstracts or at second hand: Griffith's toughness was off by 64% (1.3 MPa√m) at the median of 12 measured planes of metallic crystals, and too low in 9, as plastic flow adds to the real one, and the order was right in 60% of the pairs whose measurements differ by over 30%. The plane of lowest toughness was one that is seen to cleave most readily in 36 of 47 crystals."], "members": [{"member": "(0 0 0 1)", "note": "From either of two starts, a single point for PBEsol's value kept under half the moments of the state that it repeats, so it may be another magnetic state's. From either of two starts, a single point for RPBE's value kept under half the moments of the state that it repeats, so it may be another magnetic state's. r²SCAN gave the host's atoms at the faces moments of up to 0.52 μB, though the crystal isn't a magnet. It tends to overstate metals' magnetism.", "r2SCAN": 8.48, "PBEsol": 8.63, "RPBE": 7.46, "r2SCAN+rVV10": 9.06}, {"member": "(1 0 -1 0)", "note": "From either of two starts, a single point for PBEsol's value kept under half the moments of the state that it repeats, so it may be another magnetic state's. r²SCAN gave the host's atoms at the faces moments of up to 0.37 μB, though the crystal isn't a magnet. It tends to overstate metals' magnetism.", "r2SCAN": 9.6, "PBEsol": 9.9, "RPBE": 8.61, "r2SCAN+rVV10": 10.15}, {"member": "(1 0 -1 1)", "r2SCAN": 6.56, "PBEsol": 6.95, "RPBE": 5.81, "r2SCAN+rVV10": 7.16}, {"member": "(1 1 -2 0)", "note": "From either of two starts, a single point for PBEsol's value kept under half the moments of the state that it repeats, so it may be another magnetic state's. From either of two starts, a single point for RPBE's value kept under half the moments of the state that it repeats, so it may be another magnetic state's. r²SCAN gave the host's atoms at the faces moments of up to 0.15 μB, though the crystal isn't a magnet. It tends to overstate metals' magnetism.", "r2SCAN": 7.78, "PBEsol": 8.2, "RPBE": 6.95, "r2SCAN+rVV10": 8.38}], "agreement": {"margin": 0.03, "all methods": {"on_each_member's_sign": {"agree": 4, "disagree": 0}, "on_each_pair's_order": {"agree": 6, "disagree": 0}}, "PBEsol against r2SCAN": {"on_each_member's_sign": {"agree": 4, "disagree": 0}, "on_each_pair's_order": {"agree": 6, "disagree": 0}, "mean_difference": 0.315, "mean_absolute_difference_as_percent_of_the_mean_size": 3.9, "mean_absolute_difference_in_changes_between_members_as_percent_of_their_mean_size": 9.2}, "RPBE against r2SCAN": {"on_each_member's_sign": {"agree": 4, "disagree": 0}, "on_each_pair's_order": {"agree": 6, "disagree": 0}, "mean_difference": -0.898, "mean_absolute_difference_as_percent_of_the_mean_size": 11.1, "mean_absolute_difference_in_changes_between_members_as_percent_of_their_mean_size": 9.9}, "r2SCAN+rVV10 against r2SCAN": {"on_each_member's_sign": {"agree": 4, "disagree": 0}, "on_each_pair's_order": {"agree": 6, "disagree": 0}, "mean_difference": 0.583, "mean_absolute_difference_as_percent_of_the_mean_size": 7.2, "mean_absolute_difference_in_changes_between_members_as_percent_of_their_mean_size": 1.7}}}, {"quantity": "the peak of the rigid traction, in GPa", "methods_and_checks": ["The work of separation is the energy to part the crystal at a cut, per unit area, and so is the sum of the two new faces' energies. The rigid one moves the two sides apart with no atom relaxed, and the traction is its slope with the opening. r²SCAN relaxed a member in VASP 6.6.1 (a patched build), and any other functional is a single point on its structures, strained to its own lattice but for HSE06 and r²SCAN+rVV10. The main method missed its check against published measurements, most of them taken from abstracts or at second hand: Griffith's toughness was off by 64% (1.3 MPa√m) at the median of 12 measured planes of metallic crystals, and too low in 9, as plastic flow adds to the real one, and the order was right in 60% of the pairs whose measurements differ by over 30%. The plane of lowest toughness was one that is seen to cleave most readily in 36 of 47 crystals."], "members": [{"member": "(0 0 0 1)", "note": "From either of two starts, a single point for PBEsol's value kept under half the moments of the state that it repeats, so it may be another magnetic state's. From either of two starts, a single point for RPBE's value kept under half the moments of the state that it repeats, so it may be another magnetic state's. r²SCAN gave the host's atoms at the faces moments of up to 0.52 μB, though the crystal isn't a magnet. It tends to overstate metals' magnetism.", "r2SCAN": 52.1, "PBEsol": 52.9, "RPBE": 47.0, "r2SCAN+rVV10": 53.4}, {"member": "(1 0 -1 0)", "note": "From either of two starts, a single point for PBEsol's value kept under half the moments of the state that it repeats, so it may be another magnetic state's. r²SCAN gave the host's atoms at the faces moments of up to 0.37 μB, though the crystal isn't a magnet. It tends to overstate metals' magnetism.", "r2SCAN": 58.9, "PBEsol": 60.7, "RPBE": 54.1, "r2SCAN+rVV10": 60.1}, {"member": "(1 0 -1 1)", "r2SCAN": 51.7, "PBEsol": 53.5, "RPBE": 47.5, "r2SCAN+rVV10": 53.0}, {"member": "(1 1 -2 0)", "note": "From either of two starts, a single point for PBEsol's value kept under half the moments of the state that it repeats, so it may be another magnetic state's. From either of two starts, a single point for RPBE's value kept under half the moments of the state that it repeats, so it may be another magnetic state's. r²SCAN gave the host's atoms at the faces moments of up to 0.15 μB, though the crystal isn't a magnet. It tends to overstate metals' magnetism.", "r2SCAN": 60.8, "PBEsol": 62.3, "RPBE": 55.8, "r2SCAN+rVV10": 62.0}], "agreement": {"margin": 0.3, "all methods": {"on_each_member's_sign": {"agree": 4, "disagree": 0}, "on_each_pair's_order": {"agree": 5, "disagree": 1}}, "PBEsol against r2SCAN": {"on_each_member's_sign": {"agree": 4, "disagree": 0}, "on_each_pair's_order": {"agree": 5, "disagree": 1}, "mean_difference": 1.47, "mean_absolute_difference_as_percent_of_the_mean_size": 2.6, "mean_absolute_difference_in_changes_between_members_as_percent_of_their_mean_size": 9.7}, "RPBE against r2SCAN": {"on_each_member's_sign": {"agree": 4, "disagree": 0}, "on_each_pair's_order": {"agree": 5, "disagree": 1}, "mean_difference": -4.78, "mean_absolute_difference_as_percent_of_the_mean_size": 8.5, "mean_absolute_difference_in_changes_between_members_as_percent_of_their_mean_size": 8.5}, "r2SCAN+rVV10 against r2SCAN": {"on_each_member's_sign": {"agree": 4, "disagree": 0}, "on_each_pair's_order": {"agree": 6, "disagree": 0}, "mean_difference": 1.25, "mean_absolute_difference_as_percent_of_the_mean_size": 2.2, "mean_absolute_difference_in_changes_between_members_as_percent_of_their_mean_size": 1.2}}}, {"quantity": "Griffith's toughness at its least, in MPa√m", "methods_and_checks": ["The work of separation is the energy to part the crystal at a cut, per unit area, and so is the sum of the two new faces' energies. The rigid one moves the two sides apart with no atom relaxed, and the traction is its slope with the opening. r²SCAN relaxed a member in VASP 6.6.1 (a patched build), and any other functional is a single point on its structures, strained to its own lattice but for HSE06 and r²SCAN+rVV10. The main method missed its check against published measurements, most of them taken from abstracts or at second hand: Griffith's toughness was off by 64% (1.3 MPa√m) at the median of 12 measured planes of metallic crystals, and too low in 9, as plastic flow adds to the real one, and the order was right in 60% of the pairs whose measurements differ by over 30%. The plane of lowest toughness was one that is seen to cleave most readily in 36 of 47 crystals."], "members": [{"member": "(0 0 0 1)", "note": "From either of two starts, a single point for PBEsol's value kept under half the moments of the state that it repeats, so it may be another magnetic state's. From either of two starts, a single point for RPBE's value kept under half the moments of the state that it repeats, so it may be another magnetic state's. r²SCAN gave the host's atoms at the faces moments of up to 0.52 μB, though the crystal isn't a magnet. It tends to overstate metals' magnetism.", "r2SCAN": 2.06}, {"member": "(1 0 -1 0)", "note": "From either of two starts, a single point for PBEsol's value kept under half the moments of the state that it repeats, so it may be another magnetic state's. r²SCAN gave the host's atoms at the faces moments of up to 0.37 μB, though the crystal isn't a magnet. It tends to overstate metals' magnetism.", "r2SCAN": 2.12}, {"member": "(1 0 -1 1)", "r2SCAN": 1.86}, {"member": "(1 1 -2 0)", "note": "From either of two starts, a single point for PBEsol's value kept under half the moments of the state that it repeats, so it may be another magnetic state's. From either of two starts, a single point for RPBE's value kept under half the moments of the state that it repeats, so it may be another magnetic state's. r²SCAN gave the host's atoms at the faces moments of up to 0.15 μB, though the crystal isn't a magnet. It tends to overstate metals' magnetism.", "r2SCAN": 2.07}]}]}